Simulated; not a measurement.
{"formula": "YAlCO", "space_group": "P6_3mc", "property": "band gap", "method": {"name": "HSE06, without phonons or spin–orbit coupling, but for the values that name the coupling", "program": "dft", "known_error": "In our tests on 150 semiconductors to which it gave 1 to 4 eV, HSE06 missed the measured gap by 0.3 eV on average, and was up to about 1 eV too narrow in ionic ones."}, "values": {"band_gap_eV": 2.2, "gap_type": "indirect", "valence_top_at": "Γ", "conduction_bottom_at": "M", "least_direct_gap_eV": 3.11, "least_direct_gap_at": "M", "band_gap_with_spin_orbit_eV": 2.2}, "structure": {"cell": {"a": 3.44, "c": 10.445}, "sites": [["Y", "2b", "1/3", "2/3", 0], ["Al", "2a", 0, 0, 0.2208], ["C", "2b", "1/3", "2/3", 0.65], ["O", "2a", 0, 0, 0.3929]], "relaxed_in": "r²SCAN", "starting_structure": "a calculated one, made by putting other elements into a structure from the Materials Project or the Crystallography Open Database and relaxing it with the learned potential PET-OMat"}, "ground_state": {"method": "r²SCAN", "program": "dft", "energy_above_hull_meV_per_atom": 23, "band_gap_eV": 1.67, "magnetic_order": "none"}, "notes_on_the_results": {"notes": ["Spin–orbit coupling doesn't change the gap in r²SCAN on this structure, and so is taken not to change HSE06's."]}, "run_times": {"this_property": ["HSE06 single point with band energies (8 atoms, 147 k-points, bands at 4 k-points): 10 s on 16 vCPUs (AMD EPYC).", "r²SCAN+SOC single point with band energies (8 atoms, 147 k-points, with a search for the band edges over many further k-points): 8 s on 16 vCPUs (AMD EPYC).", "Together these used 4.8 vCPU-minutes.", "Of these, the runs added for a study of the band edges with spin–orbit coupling (methods run: r²SCAN+SOC) used 2.1 vCPU-minutes.", "A calculation may also rest on runs that weren't added for it."]}}